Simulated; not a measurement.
{"step": "cyclo[CH2CH2CHCHCH2CHCHCH]* → cyclo[CH2CHCHCHCH2CHCHCH]* + H*", "face": "PtSi(011)", "about": "Part of a network of reactions for the thermal atomic layer deposition of PtSi on itself. The slab was cut from the crystal at rev-vdW-DF2's lattice (a = 5.657, b = 3.626, c = 5.967 Å), and is 8.2 Å thick, with its lowest 50% of atoms held and Si outermost. In rev-vdW-DF2 it had the lowest surface energy of 37 endings of 9 low-index faces that aren't polar, each in its smallest cell, at chemical potentials midway between those of the film's equilibria with its two neighbouring solids. In rev-vdW-DF2's tests of this slab with Cl, CO and an adatom, a finer k-mesh than the energies' moved an energy of adsorption by up to 0.02 eV (1.4%), and more held layers by 0.11 eV (9.7%), where the percentages are of those energies' mean size.", "method": "Plane-wave PAW DFT in our DFT code. rev-vdW-DF2 made the structures and vibrations, from starts that learned potentials proposed, and r²SCAN+rVV10, optB88-vdW and RPBE are single points on those structures. optB88-vdW is close kin to rev-vdW-DF2, so their agreement shows little, and RPBE has no dispersion, so it binds large fragments too weakly. A star marks what is adsorbed. Each fragment is alone in its cell on a clean face, where a film that grows is crowded and rough. Energies are electronic, with no zero-point energy unless they say so. The slab is Pt48Si48, with its lowest 48 atoms held, in a cell of 1.58 nm² by 25 Å, with a dipole correction. Its k-mesh is 2×2 shifted for structures and 2×2 shifted for energies, which are extrapolated from a Gaussian smearing of 0.2 eV. Each energy had a search for lower electronic states. rev-vdW-DF2's also tested for a magnet, and the other methods have spin only where it found one. Wavenumbers are with the slab held still, so by the reduced mass the stretch of a bond to one of its atoms is too low, by up to about half where that atom is much the lighter. Reactants and products are each at their lowest found, and apart, from runs that aren't among those timed here. Atoms count as bonded within 1.22 times the sum of their covalent radii plus 0.1 Å, and hollows of different stacking aren't told apart.", "search": "The learned potential PET-MAD began 18 scans and 40 guesses with the bonds half made, and refined the lowest, which it also tried at 24 other places. Another learned potential climbed from 32 copies of the lowest tops. DFT tried 4 of the lowest paths, and a lower one may exist. Moves between sites and conformers are taken to be faster than the step. One calculator jumped between all these structures, which is the likely cause of any warning on its trajectory's energy.", "known_errors": ["Against 15 barriers of small molecules on Ru, Rh, Ir and NiAl, derived from measurements (three are those of functionals that match molecular beams, one of them RPBE), the mean absolute error was 0.41 eV (46% of the mean size) in rev-vdW-DF2, 0.50 (55%) in r²SCAN+rVV10, 0.35 (39%) in optB88-vdW and 0.16 (18%) in RPBE. On average rev-vdW-DF2 put the 7 from the gas 0.56 eV (77%) too low, the 5 splittings on the surface 0.29 eV (31%) too low and the 3 recombinations 0.28 eV (22%) too high. In rev-vdW-DF2, 29 differences between them of over 0.2 eV (0.87 on average) were 58% off, and 86% had the right sign. So rev-vdW-DF2 missed our pass mark (0.2 eV and 25%, with differences under 50% off and 85% right in sign). RPBE met it. Trends between faces are barely tested. No measured case had a halogen, a precursor or a large ligand, or was on Mo or a silicide.", "A random 162 steps were searched again on PET-MAD alone, about three times as hard and from another seed. In rev-vdW-DF2 its top was over 0.1 eV lower (about 14% of a typical barrier) in 24, and that much higher in 11. Only 10 of the lower ones were converged saddles that lead to the products, and those were at most 0.5 eV lower.", "As a test of the program alone, VASP made r²SCAN+rVV10 single points on the same structures for 1099 steps of smaller fragments without spin. Its barriers differed from our DFT code's by a mean 0.004 eV (0.6% of their mean size), and by at most 0.03."], "outcome": "The top is a saddle that was converged on DFT's forces, with a negative curvature along its mode. DFT relaxations from its two sides gave the structures before and after it. Those could stop at 0.05 eV/Å, so either may be a shelf and no true minimum.", "top_above_the_reactants_eV": {"rev-vdW-DF2": 0.88, "r²SCAN+rVV10": 0.92, "optB88-vdW": 0.89, "RPBE": 0.8, "range": "0.12 eV, 14% of their mean size (0.04 eV without RPBE)"}, "reaction_energy_eV": {"rev-vdW-DF2": -0.27, "r²SCAN+rVV10": -0.4, "optB88-vdW": -0.31, "RPBE": -0.41, "range": "0.14 eV, 40% of their mean size (0.13 eV without RPBE)", "signs": "agree"}, "rates": {"about": "By transition-state theory, at kT/h over the highest in free energy of the top and the two sides, with no tunnelling, diffusion or count of equivalent paths. Where two fragments meet, a constant is per site, and is to be multiplied by both coverages. The adsorbate's atoms vibrate harmonically on a rigid slab, with imaginary modes and those under 50 cm⁻¹ raised to that, which understates the entropy of what is loosely bound.", "°C": [200, 300, 400], "forward": {"rev-vdW-DF2_zero_point_change_to_the_top_eV": -0.19, "rev-vdW-DF2_prefactor_over_the_top_at_300_°C_per_s": "7.2e+13", "log10_rate_constant_per_s": {"rev-vdW-DF2": [6.3, 7.7, 8.7], "r²SCAN+rVV10": [5.9, 7.4, 8.4], "optB88-vdW": [6.2, 7.6, 8.6], "RPBE": [7.2, 8.5, 9.4], "range": [1.3, 1.1, 1.0], "range_without_RPBE": [0.4, 0.3, 0.3]}}, "backward": {"rev-vdW-DF2_zero_point_change_to_the_top_eV": -0.07, "rev-vdW-DF2_prefactor_over_the_top_at_300_°C_per_s": "5.8e+12", "log10_rate_constant_per_s": {"rev-vdW-DF2": [1.2, 3.2, 4.7], "r²SCAN+rVV10": [-0.7, 1.7, 3.4], "optB88-vdW": [0.7, 2.8, 4.3], "RPBE": [0.6, 2.8, 4.3], "range": [1.9, 1.5, 1.3], "range_without_RPBE": [1.9, 1.5, 1.3]}}}, "in_rev-vdW-DF2": {"apart": {"cyclo[CH2CH2CHCHCH2CHCHCH]*": "C to 1 Pt (×2); C to 1 Si (×3)", "cyclo[CH2CHCHCHCH2CHCHCH]*": "C to 1 Si (×2)", "H*": "H to 1 Si"}, "along_the_path": {"before": {"eV_against_the_top_on_the_structures_mesh": -0.58, "parting_C12–H14_Å": 1.1, "bonded": "C to 1 Si (×2); C to 1 Pt"}, "top": {"eV_against_the_top_on_the_structures_mesh": 0.0, "parting_C12–H14_Å": 1.44, "bonded": "C to 1 Si (×2); H to 1 Pt"}, "after": {"eV_against_the_top_on_the_structures_mesh": -0.17, "parting_C12–H14_Å": 2.28, "bonded": "C to 1 Si (×2); H to 1 Pt"}}, "at_the_top": {"bonds_to_the_slab_Å": {"C8–Si(s)": [2.02], "H14–Pt(s)": [1.79], "C18–Si(s)": [1.93]}, "own_bonds_Å": {"C1–C3": 1.35, "C3–C5": 1.51, "C5–C8": 1.55, "C8–C10": 1.45, "C10–C12": 1.39, "C12–C15": 1.53, "C1–C18": 1.49, "C15–C18": 1.54}, "bader_charge_e": -0.79, "bader_charges_e": {"C1": -0.06, "C3": -0.05, "C5": 0.04, "C8": -0.49, "C10": -0.01, "C12": -0.07, "C15": 0.05, "C18": -0.59}, "work_function_eV": {"clean": 5.07, "with_it": 4.3}, "d_band_centre_of_the_bonded_atoms_when_clean_eV": -3.28, "largest_move_of_a_slab_atom_Å": 0.14, "wavenumbers_cm-1": "577i 71 92 111 135 155 199 261 314 320 356 432 508 560 598 670 695 726 737 801 821 850 877 903 929 971 994 1005 1032 1046 1069 1125 1141 1205 1232 1249 1268 1302 1312 1339 1356 1398 1405 1412 1425 1541 1617 2905 2920 2932 2951 2973 2975 3009 3015 3023 3033", "structure_Å": "C1 0.00 0.00 1.89; H2 -0.60 0.88 1.61; C3 -0.72 -1.11 2.17; H4 -1.81 -0.97 2.10; C5 -0.32 -2.48 2.64; H6 -1.24 -3.09 2.62; H7 -0.03 -2.43 3.70; C8 0.75 -3.33 1.91; H9 0.48 -4.39 2.03; C10 2.16 -3.16 2.18; H11 2.76 -4.07 2.05; C12 2.90 -1.99 2.21; H13 3.98 -2.15 2.35; H14 2.90 -1.95 0.77; C15 2.46 -0.59 2.63; H16 3.39 0.01 2.69; H17 2.08 -0.65 3.67; C18 1.47 0.26 1.81; H19 1.63 1.31 2.11; Si(s) 0.57 -3.15 -0.09; Pt(s) 2.56 -1.89 -0.99; Si(s) 1.81 0.29 -0.09"}}, "doubts": ["Some of these results are doubtful; see the notes after them."], "notes_on_the_results": {"doubts": ["cyclo[CH2CH2CHCHCH2CHCHCH]* moves an atom of the slab by 1.34 Å, so it doesn't simply lie on the face as that was cut."]}, "run_times": ["a search for a fragment's poses with the learned potential PET-MAD (115 atoms): 748 s on 16 vCPUs (AMD EPYC).", "a search for a step's saddles with the learned potential PET-MAD (115 atoms): 843 s on 16 vCPUs (AMD EPYC).", "rev-vdW-DF2 search for a saddle and its ends in our DFT code, with the learned potential PET-MAD choosing the steps, 2 runs (115 atoms): 1,255 to 1,926 s each on 16 vCPUs (AMD EPYC, Intel Xeon).", "rev-vdW-DF2 relaxation of a slab in our DFT code (96 atoms): 43 s on 16 vCPUs (AMD EPYC).", "rev-vdW-DF2 single point on a slab in our DFT code, with a search for lower electronic states, 3 runs (96 to 115 atoms): 25 to 296 s each on 16 vCPUs (AMD EPYC).", "r²SCAN+rVV10 single point on a slab in our DFT code, with a search for lower electronic states, 2 runs (96 to 115 atoms): 137 to 165 s each on 16 vCPUs (AMD EPYC).", "optB88-vdW single point on a slab in our DFT code, with a search for lower electronic states, 2 runs (96 to 115 atoms): 42 to 66 s each on 16 vCPUs (AMD EPYC, Intel Xeon).", "RPBE single point on a slab in our DFT code, with a search for lower electronic states, 2 runs (96 to 115 atoms): 25 to 34 s each on 16 vCPUs (AMD EPYC).", "searches for saddles and their ends with a learned potential, and not DFT (115 atoms): 7 s on one shared H100.", "rev-vdW-DF2 force constants of an adsorbate by finite differences in our DFT code, 4 runs (115 atoms): 762 to 2,317 s each on 16 vCPUs (AMD EPYC, Intel Xeon)."]}